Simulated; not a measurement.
{"formula": "FePtP", "space_group": "P4/nmm", "property": "optical response and colour of a metal", "method": {"name": "r²SCAN", "program": "dft", "known_error": "In our tests on 21 metals, its reflectance near 633 nm missed the measured one by 4 percentage points in the median, but by 19 to 28 in copper, TiN and AuAl₂, and in an earlier test by 38 in VN."}, "notes": ["The spectrum is that of independent particles, without local fields or spin–orbit coupling. The free electrons' damping isn't calculated, but taken as 0.1 eV. The transitions between bands are smeared by 0.1 eV, and their lifetimes, which would smooth peaks and dips, are left out.", "A reflectance is a flat surface's at normal incidence, and the colour is that of its mirror reflection in daylight. They and ε are means over polarisations. The film is free-standing and has that mean ε, and the sunlight is AM1.5G. The sphere is far smaller than the wavelength, and a value for a range is a mean over photon energy.", "These are the figures of the magnetic order that is given, and can change much with that order. The plasma energy and colour can be far off if the moments are false.", "The lowest plasmon is taken as the first energy at which ε₁ rises through zero with an ε₂ under 2, or under 5 if that zero is sharp. The strongest peak of energy loss can lie far higher. Over 8 eV ε₁ often grazes zero, so the plasmon can be many eV wide, and another zero could have counted. Its energy hasn't been tested against measurement.", "The remaining notes are on the crystal's structure and ground state.", "r²SCAN puts the magnetic metals Cr, Fe and Co too low in energy beside many of their compounds, so one that has been made can seem unstable, most of all where that element is among its competing phases.", "In square sheets of Fe in tetrahedra, r²SCAN gives moments that are too large, and often a gap. Real crystals with such sheets are mostly metals, with smaller moments or, as in FeSe and LiFeAs, no magnetic order.", "r²SCAN can give a metal moments that are too large, or that the real one lacks, and can choose the wrong order."], "values": {"unscreened_plasma_energy_of_free_electrons_eV": 2.27, "least_unscreened_plasma_energy_over_polarisations_eV": 1.23, "polarisation_of_plasmon_and_onset": "across c", "lowest_plasmon_eV": 22.4, "interband_onset_eV": null, "reflectance_percent": {"450 nm": 46, "550 nm": 45, "633 nm": 46, "650 nm": 47}, "permittivity_at_633_nm": {"ε1": 5.8, "ε2": 17}, "interband_ε2": {"0.5 eV": 44, "0.75 eV": 37, "1 eV": 33, "1.25 eV": 25, "1.5 eV": 20, "2 eV": 17, "3 eV": 12, "5 eV": 11}, "colour_CIELAB": {"L*": 73, "a*": 0, "b*": 0, "C*": 0}, "sunlight_absorbed_by_an_opaque_piece_percent": 49, "daylight_through_a_10_nm_film_percent": 27, "width_of_hyperbolic_range_eV": 0.0, "absorption_of_a_small_sphere_in_water_um2_per_um3": {"400 to 700 nm": 13, "700 to 1350 nm": 5.2}, "mean_interband_ε2_from_800_to_2500_nm": 31}, "structure": {"origin_choice": 2, "cell": {"a": 3.718, "c": 5.683}, "sites": [["Fe", "2a", 0.75, 0.25, 0], ["Pt", "2c", 0.25, 0.25, 0.3899], ["P", "2c", 0.25, 0.25, 0.7868]], "relaxed_in": "r²SCAN", "starting_structure": "a calculated one from the Alexandria database"}, "ground_state": {"method": "r²SCAN", "program": "dft", "energy_above_hull_meV_per_atom": 237, "magnetic_order": "antiferromagnetic"}, "notes_on_the_results": {"notes": ["The free electrons' plasma energy is 2.27 eV (2.6 across c and 1.2 along c). The plasmon is given for light polarised across c, where the crystal conducts best. That polarisation's ε₁ first rises through zero at 0.64 eV, but with an ε₂ of 33 that is too damped to count as a plasmon. The lowest zero that is sharp, or has little loss, is the plasmon at 22.40 eV.", "For light polarised across c, the ε₂ of the transitions between bands is already over 1 at 0.3 eV, the lowest energy that is looked at, so no onset is given. A clear window, in which it stays under 1 just above the plasmon, is looked for only where the plasmon lies under 5 eV.", "At 633 nm, by axis, ε is 6.9 + 14i across c and 3.5 + 23i along c. Depending on the polarisation, it reflects 43% across c and 53% along c, a contrast of 10 points.", "The absorption of a small sphere of it in water has no strong, clear peak between 0.5 and 5 eV, but rises to 37 μm² per μm³ by 5 eV. The sphere's plasmon needs ε₁ near −3.5 and a small ε₂.", "From 0.3 eV, the lowest energy that is looked at, to 0.64 eV, ε₁ is negative for one polarisation and positive for another, and that is the widest of several such stretches. But to count as hyperbolic it has to be larger in size than ε₂ in both, and no such range is 0.05 eV wide. Within that stretch it comes nearest at 0.30 eV, where ε is −35 + 94i across c and 63 + 52i along c."]}, "run_times": {"this_property": ["r²SCAN single point with independent-particle optics (12 atoms, 588 k-points, 147-point k-mesh for the optics, 170 bands, k·p interpolation between the k-points, spin-polarised): 60 s on 16 vCPUs (Intel Xeon)."]}}